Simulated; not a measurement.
{"formula": "LaPd2AlSn", "space_group": "P4/nmm", "property": "electric field gradients and quadrupole couplings", "method": {"name": "r²SCAN", "program": "our DFT code", "known_error": "In our tests on 74 crystals, 83 quadrupole couplings of various elements lay typically 10% from the measured ones, and within 25% four times in five, though small ones can be far off."}, "notes": ["The gradients are for atoms at rest. Vzz is the tensor's principal value of largest size. A coupling is the size of eQVzz/h, for the isotope's tabulated quadrupole moment Q (Stone, IAEA, INDC(NDS)-0833, 2021). A site's number counts its element's sites in the structure's order.", "Spin–orbit coupling is left out, which can move the gradients at and beside Sn. In our tests it moved some heavy elements' by next to nothing, and Bi's in Bi₂Se₃ by over half."], "caution": "Some of these results are doubtful; see the notes after them.", "values": {"sites": {"La": {"Vzz_1e21_V_per_m2": 3.92, "asymmetry": 0.0, "isotope": "139La", "quadrupole_coupling_size_MHz": 19.5, "highest_NQR_line_MHz": 4.19}, "Pd1": {"Vzz_1e21_V_per_m2": 10.5, "asymmetry": 0.0, "isotope": "105Pd", "quadrupole_coupling_size_MHz": 167, "highest_NQR_line_MHz": 50.1}, "Pd2": {"Vzz_1e21_V_per_m2": 0.27, "asymmetry": 0.0, "isotope": "105Pd", "quadrupole_coupling_size_MHz": 4.25, "highest_NQR_line_MHz": 1.27}, "Al": {"Vzz_1e21_V_per_m2": -1.23, "asymmetry": 0.0, "Vzz_axis": "along c (towards a neighbouring Pd)", "isotope": "27Al", "quadrupole_coupling_size_MHz": 4.36, "highest_NQR_line_MHz": 1.31}, "Sn": {"Vzz_1e21_V_per_m2": -15.0, "asymmetry": 0.0}}}, "structure": {"origin_choice": 2, "cell": {"a": 4.563, "c": 10.176}, "sites": [["La", "2c", 0.25, 0.25, 0.2403], ["Pd", "2a", 0.75, 0.25, 0], ["Pd", "2c", 0.25, 0.25, 0.6487], ["Al", "2c", 0.25, 0.25, 0.8911], ["Sn", "2b", 0.75, 0.25, 0.5]], "relaxed_in": "r²SCAN", "starting_structure": "a calculated one from the Open Quantum Materials Database"}, "ground_state": {"method": "r²SCAN", "program": "our DFT code", "energy_above_hull_meV_per_atom": 95, "magnetic_order": "none"}, "notes_on_the_results": {"notes": ["By Löwdin's projections, Al's p orbital along the axis of Vzz holds 0.82 electrons, and the two across it 0.72 each on average. These counts move charge from anions to cations, so they compare only between sites with like neighbours, and to about 0.03 electron. In our tests an imbalance of under 0.2 electron followed the gradient poorly.", "The gradient at Pd1 and Pd2 is what is left of large parts that cancel. In our repeats of gradients over 0.3 × 10²¹ V/m² that passed our other checks, our DFT code's and VASP's sizes differed by over a quarter at 3 of 36 sites of Pd and 12 of 55 of Pt.", "At La, Pd1, Pd2 and Sn, a coarser mesh of k-points may change the gradient by up to a quarter, or by 0.04 × 10²¹ V/m² where it is small."]}, "run_times": {"this_property": ["Our DFT code, r²SCAN single point with electric field gradients, 2 runs (10 atoms): 11 s (968 k-points) and 24 s (1,960 k-points) on 16 vCPUs.", "Our DFT code, r²SCAN single point (10 atoms, 432 k-points): 49 s on 4 vCPUs (Intel Xeon).", "Together these used 13 vCPU-minutes."]}}